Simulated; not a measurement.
{"formula": "Bi2Sn2O7", "space_group": "Cc", "property": "relaxed structure and formation energy", "method": {"name": "r²SCAN", "program": "dft", "known_error": "On oxides and halides in our tests, it missed measured formation enthalpies by 0.07 eV per atom and volumes by 1% on average. Its competing phases and elements may have used one too. Put on one zero, their energies agreed within 0.13 meV per atom in nine of ten, but about one magnetic run in fifty ended in another state."}, "notes": ["The values with spin–orbit coupling rest on a further run, with no atom moved. All the others leave it out. In our tests on four compounds of Pb, formation energies lay 0.12 eV per atom below measured enthalpies on average without the coupling, and 0.03 below with it.", "The hull is built from a list of measured and predicted phases of these elements, in the same method. Most of those were relaxed by a learned potential and then loosely by DFT, which in a few left the potential's cell as it was.", "Without spin–orbit coupling, which lowers free atoms of Tl, Pb, Bi and Po, the cohesive energy is too high.", "A label such as Bi1 counts that element's sites, in the structure's order.", "The formation energy is relative to rhombohedral Bi, grey Sn and O₂ molecules.", "With spin–orbit coupling a gap in r²SCAN is usually too narrow, so it needn't be nearer the real one than the gap without."], "caution": "Some of these results are doubtful; see the notes after them.", "structure": {"cell": {"a": 13.201, "b": 7.563, "c": 13.179, "beta": 110.02}, "sites": [["Bi", "4a", 0, 0.0159, 0], ["Bi", "4a", 0.0426, 0.4739, 0.5024], ["Bi", "4a", 0.0578, 0.2458, 0.7663], ["Bi", "4a", 0.2814, 0.2075, 0.0367], ["Sn", "4a", 0.0277, 0.2474, 0.2673], ["Sn", "4a", 0.2762, 0.4955, 0.264], ["Sn", "4a", 0.2803, 0.251, 0.5205], ["Sn", "4a", 0.2811, -0.0007, 0.774], ["O", "4a", 0.1068, 0.2453, 0.9463], ["O", "4a", 0.1136, 0.4563, 0.2354], ["O", "4a", 0.1172, 0.2617, 0.432], ["O", "4a", 0.1174, 0.0389, 0.2416], ["O", "4a", 0.234, 0.2527, 0.7969], ["O", "4a", 0.2337, 0.4495, 0.6019], ["O", "4a", 0.2518, 0.045, 0.61], ["O", "4a", 0.3063, 0.2464, 0.223], ["O", "4a", 0.313, 0.0405, 0.4368], ["O", "4a", 0.323, 0.4377, 0.4277], ["O", "4a", 0.4397, 0.4476, 0.8131], ["O", "4a", 0.4408, 0.2738, 0.6073], ["O", "4a", 0.4425, 0.0571, 0.8162], ["O", "4a", 0.4777, 0.2552, 0.0673]], "relaxed_in": "r²SCAN", "before_relaxation": {"source": "a calculated one from the Open Quantum Materials Database", "space_group": "Cc", "cell": {"a": 13.128, "b": 7.562, "c": 13.128, "beta": 109.69}, "sites": [["Bi", "4a", 0, 0.014, 0], ["Bi", "4a", 0.0324, 0.4824, 0.5012], ["Bi", "4a", 0.0441, 0.2473, 0.7611], ["Bi", "4a", 0.275, 0.2183, 0.0291], ["Sn", "4a", 0.0225, 0.2483, 0.262], ["Sn", "4a", 0.2716, 0.4972, 0.2595], ["Sn", "4a", 0.2737, 0.2503, 0.5138], ["Sn", "4a", 0.2749, 0.0001, 0.7669], ["O", "4a", 0.0902, 0.2484, 0.9471], ["O", "4a", 0.1067, 0.4578, 0.2254], ["O", "4a", 0.1091, 0.2579, 0.4281], ["O", "4a", 0.1096, 0.039, 0.2305], ["O", "4a", 0.2285, 0.2523, 0.7959], ["O", "4a", 0.229, 0.4546, 0.5952], ["O", "4a", 0.2422, 0.0435, 0.6019], ["O", "4a", 0.3063, 0.2473, 0.2174], ["O", "4a", 0.3111, 0.0401, 0.4312], ["O", "4a", 0.3174, 0.443, 0.4239], ["O", "4a", 0.4365, 0.4521, 0.8063], ["O", "4a", 0.4377, 0.2662, 0.5986], ["O", "4a", 0.4387, 0.051, 0.8093], ["O", "4a", 0.464, 0.2526, 0.071]]}}, "values": {"formation_energy_eV_per_atom": -1.634, "energy_above_hull_meV_per_atom": 0, "cohesive_energy_eV_per_atom": 4.45, "band_gap_eV": 3.1, "gap_is_direct": false, "least_direct_gap_eV": 3.12, "density_g_per_cm3": 8.25, "volume_Å3_per_atom": 14.05, "magnetic_order": "none", "formation_energy_with_spin_orbit_eV_per_atom": -1.541, "band_gap_with_spin_orbit_eV": 2.7, "least_direct_gap_with_spin_orbit_eV": 2.73, "dimensions_of_bonding": 3, "is_polar": true, "nearest_neighbours_Å": {"Sn–O": 2.03, "Bi–O": 2.22}, "neighbours": {"Bi1, Bi2, Bi3 and Bi4": "7 O (5 at 2.22 to 2.51 and 2 at 2.87 to 3.03 Å) [1 more O at 3.17 to 3.18 Å]", "Sn1, Sn2, Sn3 and Sn4": "6 O at 2.03 to 2.09 Å [SnO₆ octahedron, angles 79 to 102°]", "O1 and O14": "4 Bi at 2.22 to 2.51 Å", "O2, O3, O4, O5, O6, O9, O11 and O13": "2 Sn at 2.06 to 2.09 Å and 2 Bi (1 at 2.22 to 2.45 and 1 at 2.87 to 3.03 Å)", "O7, O8, O10 and O12": "2 Sn at 2.03 to 2.09 Å and 1 Bi at 2.23 to 2.43 Å"}, "shortest_distances_of_other_pairs_Å": {"Bi–Sn": 3.46, "Sn–Sn": 3.74, "Bi–Bi": 3.75}, "lowest_mixture_of_other_formulas": [{"formula": "SnO2", "space_group": "P4_2/mnm", "share_of_atoms": 0.545, "formation_energy_eV_per_atom": -1.869, "structure_is_from": "the Materials Project"}, {"formula": "Bi2O3", "space_group": "P2_1/c", "share_of_atoms": 0.455, "formation_energy_eV_per_atom": -1.284, "structure_is_from": "the Materials Project"}], "energy_above_that_mixture_meV_per_atom": -31}, "measured": ["Measured on Bi2Sn2O7 (phase not stated): optical gap 2.75 eV (Tauc plot, hydrothermal powder, UV-vis diffuse reflectance).", "Measured on Bi2Sn2O7 (phase not stated): optical gap 2.79 eV (powder, direct-transition Tauc plot, UV-vis diffuse reflectance)."], "notes_on_the_results": {"notes": ["DFT reaches this structure both by itself and after a learned potential has taken the relaxation's first steps. No distortion of lower symmetry was looked for, except any that an order of spins or orbitals brings, so the crystal may be unstable against one.", "Through their 7 O, Bi1 and Bi4 each share edges with 3 Bi and 4 Sn, and corners with 3 Bi and 2 Sn. Through their 7 O, Bi2 and Bi3 each share edges with 5 Bi and 4 Sn, and corners with 1 Bi and 2 Sn. Through its 6 O, Sn1 shares edges with 5 Bi, and corners with 1 Bi and 6 Sn (Sn–O–Sn 133 to 134°). Through their 6 O, Sn2 and Sn4 each share edges with 4 Bi, and corners with 2 Bi and 6 Sn (Sn–O–Sn 131 to 136°). Through its 6 O, Sn3 shares edges with 3 Bi, and corners with 3 Bi and 6 Sn (Sn–O–Sn 131 to 136°).", "Learned potentials relaxed some other structures of this formula and put them higher, and DFT didn't calculate them, so one may still be lower. The nearest is in space group Fd-3m, and is estimated to lie about 20 meV per atom higher.", "The relaxed crystal is itself among the listed phases, one from OQMD.", "No moments survive from a start with parallel spins.", "The band gap is indirect, from the zone-boundary point k = (0.5, 0.5, 0) to Γ. The least direct gap lies at Γ. Here k is in the reciprocal axes of the conventional cell.", "Its band edges weren't searched for again with spin–orbit coupling, so its gap with that may be too wide.", "Without spin–orbit coupling, a wide gap in r²SCAN of an oxide of Bi is typically within about 10% of the measured edge of absorption."]}, "run_times": {"relaxation_and_ground_state": ["The learned potential PET-MAD, first guess at the structure, which DFT may not use (44 atoms): 18 s on 4 vCPUs (AMD EPYC).", "r²SCAN single point, 3 runs (44 atoms): from 30 s (18 k-points, spin-polarised) to 33 s (64 k-points) on 16 vCPUs (AMD EPYC), summing to 94 s.", "r²SCAN single point (44 atoms, 15 k-points): 33 s on 4 vCPUs (AMD EPYC).", "r²SCAN relaxation, 2 runs (44 atoms, 6 steps): 27 s (15 k-points) and 29 s (18 k-points) on 16 vCPUs (AMD EPYC).", "r²SCAN single point with band energies, 3 runs (44 atoms, 18 k-points): from 27 s (bands at 17 k-points) to 54 s (bands at 65 k-points) on 16 vCPUs (AMD EPYC), summing to 2.0 min.", "r²SCAN+SOC single point with band energies (44 atoms, 15 k-points, bands at 11 k-points): 98 s on 16 vCPUs (AMD EPYC).", "Together these used 1.7 vCPU-hours."]}}